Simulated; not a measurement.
{"series": "A molecule breaks one of a surface atom's bonds (the etchant: HF; the proton's relay: HF; the atom's end groups: (OH); the atom's bonds to the solid: 3; the kind of bond: one to the solid)", "what_changes": "the surface and its site, and where an atom has unlike bonds the one that breaks", "about": "These values are gathered from the members' own records, and the series may have further members that aren't given here. A pair of members is compared in the methods that have both. The methods disagree on it if two put it in opposite orders, each by more than any stated margin, and it's otherwise too close to tell if one is within that margin. Signs are counted likewise. A percentage is null where the mean size is within the margin. Agreement between methods doesn't show that they're right.", "quantities": [{"quantity": "the barrier from the lowest earlier minimum on the surface to the saddle, in eV", "methods_and_checks": ["Plane-wave PAW DFT on slabs in the DFT code, with no zero-point terms. A learned potential proposed the structures, r²SCAN+rVV10 converged them, and any other method is a single point on those. Where 17 saddles from the same search were set against experiments, mostly for small molecules on silicon and metals, r²SCAN+rVV10's energy from the gas was off by 0.38 eV on average (70% of their mean size), and too low in 16. Against seven measured activation energies of eliminations from silanes, halodisilanes and germanes in the gas, r²SCAN+rVV10 with zero-point terms was off by 0.18 eV on average (8%), and missed our mark on the changes between like reactions (0.28 eV off, or about 100% of their mean size). On those molecules ωB97M-V (7%) and CCSD(T) (5%) met our marks. The highest step of one atom's removal didn't predict the measured activation energies of eight whole etches of Si and SiO₂, and missed our mark. Three of those, all by halogens or their atoms, had a stage for which no path to a stable product was found, and the other five were off by 0.8 eV on average (about 80%). RPBE has no dispersion term, so can put a state that dispersion binds, as it does a large adsorbed molecule, far too high. The methods' agreement is therefore also counted without it. A value “on a cluster” is a hybrid's on the slab, corrected to the named method on a cluster that is cut from it, and so isn't independent of that hybrid's."], "members": [{"member": "Si(100)-(2×1), with one OH and one H on each dimer, and every OH on the same side of the row; site 1; (*Si)₂(*SiH)Si(OH); bond to *Si (a back bond)", "r²SCAN+rVV10": 1.62, "CCSD(T) on a cluster": 1.91, "HSE06-D3(BJ)": 1.85, "rev-vdW-DF2": 1.56, "RPBE": 1.72, "ωB97M-V": 1.79}, {"member": "Si(100)-(2×1), with one OH and one H on each dimer, and every OH on the same side of the row; site 1; (*Si)₂(*SiH)Si(OH); bond to *SiH (a dimer bond)", "note": "Its own record lists a doubt.", "r²SCAN+rVV10": 1.93, "CCSD(T) on a cluster": 2.27, "HSE06-D3(BJ)": 2.12, "rev-vdW-DF2": 1.83, "RPBE": 1.82, "ωB97M-V": 2.14}, {"member": "amorphous SiO₂ with 4.1 OH per nm²; site 1; (*O)₃Si(OH); bond to *O (a back bond)", "note": "Only a part of the step has a saddle."}, {"member": "amorphous SiO₂ with 4.1 OH per nm²; site 3; (*O)₃Si(OH); bond to *O (a back bond)", "note": "Its own record lists a doubt. It counts from an adsorbed form off the path, in which one gas lies 5.5 Å from the nearest of the surface's reacting atoms, and 0.56 eV of it in r²SCAN+rVV10 is only the rise from there to the path's start.", "r²SCAN+rVV10": 1.4, "CCSD(T) on a cluster": 1.59, "HSE06-D3(BJ)": 1.52, "rev-vdW-DF2": 1.41, "RPBE": 1.46, "ωB97M-V": 1.44}, {"member": "α-cristobalite SiO₂(101) with 4.9 single silanols per nm²; site 1; (*O)₃Si(OH); bond to *O (a back bond)", "r²SCAN+rVV10": 1.39, "CCSD(T) on a cluster": 1.61, "HSE06-D3(BJ)": 1.54, "rev-vdW-DF2": 1.38, "RPBE": 1.56, "ωB97M-V": 1.47}], "agreement": {"margin": 0.03, "all methods but CCSD(T) on a cluster and RPBE": {"on_each_member's_sign": {"agree": 4, "disagree": 0}, "on_each_pair's_order": {"agree": 5, "disagree": 0, "too_close_to_tell": 1}}, "all methods": {"on_each_member's_sign": {"agree": 4, "disagree": 0}, "on_each_pair's_order": {"agree": 5, "disagree": 0, "too_close_to_tell": 1}}, "HSE06-D3(BJ) against r²SCAN+rVV10": {"on_each_member's_sign": {"agree": 4, "disagree": 0}, "on_each_pair's_order": {"agree": 5, "disagree": 0, "too_close_to_tell": 1}, "mean_difference": 0.173, "mean_absolute_difference_as_percent_of_the_mean_size": 10.9, "mean_absolute_difference_in_changes_between_members_as_percent_of_their_mean_size": 20.1}, "rev-vdW-DF2 against r²SCAN+rVV10": {"on_each_member's_sign": {"agree": 4, "disagree": 0}, "on_each_pair's_order": {"agree": 5, "disagree": 0, "too_close_to_tell": 1}, "mean_difference": -0.04, "mean_absolute_difference_as_percent_of_the_mean_size": 2.8, "mean_absolute_difference_in_changes_between_members_as_percent_of_their_mean_size": 20.7}, "ωB97M-V against r²SCAN+rVV10": {"on_each_member's_sign": {"agree": 4, "disagree": 0}, "on_each_pair's_order": {"agree": 5, "disagree": 0, "too_close_to_tell": 1}, "mean_difference": 0.125, "mean_absolute_difference_as_percent_of_the_mean_size": 7.9, "mean_absolute_difference_in_changes_between_members_as_percent_of_their_mean_size": 32.6}, "CCSD(T) on a cluster against r²SCAN+rVV10": {"on_each_member's_sign": {"agree": 4, "disagree": 0}, "on_each_pair's_order": {"agree": 5, "disagree": 0, "too_close_to_tell": 1}, "mean_difference": 0.26, "mean_absolute_difference_as_percent_of_the_mean_size": 16.4, "mean_absolute_difference_in_changes_between_members_as_percent_of_their_mean_size": 28.3}, "RPBE against r²SCAN+rVV10": {"on_each_member's_sign": {"agree": 4, "disagree": 0}, "on_each_pair's_order": {"agree": 5, "disagree": 0, "too_close_to_tell": 1}, "mean_difference": 0.055, "mean_absolute_difference_as_percent_of_the_mean_size": 6.9, "mean_absolute_difference_in_changes_between_members_as_percent_of_their_mean_size": 47.8}}}, {"quantity": "the largest rise on the whole way from the reactants to the products, any desorption included, in eV", "methods_and_checks": ["Plane-wave PAW DFT on slabs in the DFT code, with no zero-point terms. A learned potential proposed the structures, r²SCAN+rVV10 converged them, and any other method is a single point on those. Where 17 saddles from the same search were set against experiments, mostly for small molecules on silicon and metals, r²SCAN+rVV10's energy from the gas was off by 0.38 eV on average (70% of their mean size), and too low in 16. Against seven measured activation energies of eliminations from silanes, halodisilanes and germanes in the gas, r²SCAN+rVV10 with zero-point terms was off by 0.18 eV on average (8%), and missed our mark on the changes between like reactions (0.28 eV off, or about 100% of their mean size). On those molecules ωB97M-V (7%) and CCSD(T) (5%) met our marks. The highest step of one atom's removal didn't predict the measured activation energies of eight whole etches of Si and SiO₂, and missed our mark. Three of those, all by halogens or their atoms, had a stage for which no path to a stable product was found, and the other five were off by 0.8 eV on average (about 80%). RPBE has no dispersion term, so can put a state that dispersion binds, as it does a large adsorbed molecule, far too high. The methods' agreement is therefore also counted without it. A value “on a cluster” is a hybrid's on the slab, corrected to the named method on a cluster that is cut from it, and so isn't independent of that hybrid's."], "members": [{"member": "Si(100)-(2×1), with one OH and one H on each dimer, and every OH on the same side of the row; site 1; (*Si)₂(*SiH)Si(OH); bond to *Si (a back bond)", "r²SCAN+rVV10": 1.62, "CCSD(T) on a cluster": 1.91, "HSE06-D3(BJ)": 1.85, "rev-vdW-DF2": 1.56, "RPBE": 1.72, "ωB97M-V": 1.79}, {"member": "Si(100)-(2×1), with one OH and one H on each dimer, and every OH on the same side of the row; site 1; (*Si)₂(*SiH)Si(OH); bond to *SiH (a dimer bond)", "note": "Its own record lists a doubt.", "r²SCAN+rVV10": 1.93, "CCSD(T) on a cluster": 2.27, "HSE06-D3(BJ)": 2.12, "rev-vdW-DF2": 1.83, "RPBE": 1.82, "ωB97M-V": 2.14}, {"member": "amorphous SiO₂ with 4.1 OH per nm²; site 1; (*O)₃Si(OH); bond to *O (a back bond)", "note": "Only a part of the step has a saddle."}, {"member": "amorphous SiO₂ with 4.1 OH per nm²; site 3; (*O)₃Si(OH); bond to *O (a back bond)", "note": "Its own record lists a doubt. It counts from an adsorbed form off the path, in which one gas lies 5.5 Å from the nearest of the surface's reacting atoms, and 0.56 eV of it in r²SCAN+rVV10 is only the rise from there to the path's start.", "r²SCAN+rVV10": 1.4, "CCSD(T) on a cluster": 1.59, "HSE06-D3(BJ)": 1.52, "rev-vdW-DF2": 1.41, "RPBE": 1.46, "ωB97M-V": 1.44}, {"member": "α-cristobalite SiO₂(101) with 4.9 single silanols per nm²; site 1; (*O)₃Si(OH); bond to *O (a back bond)", "r²SCAN+rVV10": 1.39, "CCSD(T) on a cluster": 1.61, "HSE06-D3(BJ)": 1.54, "rev-vdW-DF2": 1.38, "RPBE": 1.56, "ωB97M-V": 1.47}], "agreement": {"margin": 0.03, "all methods but CCSD(T) on a cluster and RPBE": {"on_each_member's_sign": {"agree": 4, "disagree": 0}, "on_each_pair's_order": {"agree": 5, "disagree": 0, "too_close_to_tell": 1}}, "all methods": {"on_each_member's_sign": {"agree": 4, "disagree": 0}, "on_each_pair's_order": {"agree": 5, "disagree": 0, "too_close_to_tell": 1}}, "HSE06-D3(BJ) against r²SCAN+rVV10": {"on_each_member's_sign": {"agree": 4, "disagree": 0}, "on_each_pair's_order": {"agree": 5, "disagree": 0, "too_close_to_tell": 1}, "mean_difference": 0.173, "mean_absolute_difference_as_percent_of_the_mean_size": 10.9, "mean_absolute_difference_in_changes_between_members_as_percent_of_their_mean_size": 20.1}, "rev-vdW-DF2 against r²SCAN+rVV10": {"on_each_member's_sign": {"agree": 4, "disagree": 0}, "on_each_pair's_order": {"agree": 5, "disagree": 0, "too_close_to_tell": 1}, "mean_difference": -0.04, "mean_absolute_difference_as_percent_of_the_mean_size": 2.8, "mean_absolute_difference_in_changes_between_members_as_percent_of_their_mean_size": 20.7}, "ωB97M-V against r²SCAN+rVV10": {"on_each_member's_sign": {"agree": 4, "disagree": 0}, "on_each_pair's_order": {"agree": 5, "disagree": 0, "too_close_to_tell": 1}, "mean_difference": 0.125, "mean_absolute_difference_as_percent_of_the_mean_size": 7.9, "mean_absolute_difference_in_changes_between_members_as_percent_of_their_mean_size": 32.6}, "CCSD(T) on a cluster against r²SCAN+rVV10": {"on_each_member's_sign": {"agree": 4, "disagree": 0}, "on_each_pair's_order": {"agree": 5, "disagree": 0, "too_close_to_tell": 1}, "mean_difference": 0.26, "mean_absolute_difference_as_percent_of_the_mean_size": 16.4, "mean_absolute_difference_in_changes_between_members_as_percent_of_their_mean_size": 28.3}, "RPBE against r²SCAN+rVV10": {"on_each_member's_sign": {"agree": 4, "disagree": 0}, "on_each_pair's_order": {"agree": 5, "disagree": 0, "too_close_to_tell": 1}, "mean_difference": 0.055, "mean_absolute_difference_as_percent_of_the_mean_size": 6.9, "mean_absolute_difference_in_changes_between_members_as_percent_of_their_mean_size": 47.8}}}, {"quantity": "the saddle's energy from the gas, in eV", "methods_and_checks": ["Plane-wave PAW DFT on slabs in the DFT code, with no zero-point terms. A learned potential proposed the structures, r²SCAN+rVV10 converged them, and any other method is a single point on those. Where 17 saddles from the same search were set against experiments, mostly for small molecules on silicon and metals, r²SCAN+rVV10's energy from the gas was off by 0.38 eV on average (70% of their mean size), and too low in 16. Against seven measured activation energies of eliminations from silanes, halodisilanes and germanes in the gas, r²SCAN+rVV10 with zero-point terms was off by 0.18 eV on average (8%), and missed our mark on the changes between like reactions (0.28 eV off, or about 100% of their mean size). On those molecules ωB97M-V (7%) and CCSD(T) (5%) met our marks. The highest step of one atom's removal didn't predict the measured activation energies of eight whole etches of Si and SiO₂, and missed our mark. Three of those, all by halogens or their atoms, had a stage for which no path to a stable product was found, and the other five were off by 0.8 eV on average (about 80%). RPBE has no dispersion term, so can put a state that dispersion binds, as it does a large adsorbed molecule, far too high. The methods' agreement is therefore also counted without it. A value “on a cluster” is a hybrid's on the slab, corrected to the named method on a cluster that is cut from it, and so isn't independent of that hybrid's."], "members": [{"member": "Si(100)-(2×1), with one OH and one H on each dimer, and every OH on the same side of the row; site 1; (*Si)₂(*SiH)Si(OH); bond to *Si (a back bond)", "r²SCAN+rVV10": 0.13, "CCSD(T) on a cluster": 0.64, "HSE06-D3(BJ)": 0.48, "rev-vdW-DF2": 0.15, "RPBE": 0.96, "ωB97M-V": 0.47}, {"member": "Si(100)-(2×1), with one OH and one H on each dimer, and every OH on the same side of the row; site 1; (*Si)₂(*SiH)Si(OH); bond to *SiH (a dimer bond)", "note": "Its own record lists a doubt.", "r²SCAN+rVV10": 0.44, "CCSD(T) on a cluster": 0.98, "HSE06-D3(BJ)": 0.75, "rev-vdW-DF2": 0.42, "RPBE": 1.05, "ωB97M-V": 0.82}, {"member": "amorphous SiO₂ with 4.1 OH per nm²; site 1; (*O)₃Si(OH); bond to *O (a back bond)", "note": "Only a part of the step has a saddle."}, {"member": "amorphous SiO₂ with 4.1 OH per nm²; site 3; (*O)₃Si(OH); bond to *O (a back bond)", "note": "Its own record lists a doubt.", "r²SCAN+rVV10": -0.06, "CCSD(T) on a cluster": 0.34, "HSE06-D3(BJ)": 0.16, "rev-vdW-DF2": 0.04, "RPBE": 0.64, "ωB97M-V": 0.17}, {"member": "α-cristobalite SiO₂(101) with 4.9 single silanols per nm²; site 1; (*O)₃Si(OH); bond to *O (a back bond)", "r²SCAN+rVV10": 0.02, "CCSD(T) on a cluster": 0.44, "HSE06-D3(BJ)": 0.26, "rev-vdW-DF2": 0.14, "RPBE": 0.78, "ωB97M-V": 0.28}], "agreement": {"margin": 0.03, "all methods but CCSD(T) on a cluster and RPBE": {"on_each_member's_sign": {"agree": 2, "disagree": 1, "too_close_to_tell": 1}, "on_each_pair's_order": {"agree": 5, "disagree": 0, "too_close_to_tell": 1}}, "all methods": {"on_each_member's_sign": {"agree": 2, "disagree": 1, "too_close_to_tell": 1}, "on_each_pair's_order": {"agree": 5, "disagree": 0, "too_close_to_tell": 1}}, "HSE06-D3(BJ) against r²SCAN+rVV10": {"on_each_member's_sign": {"agree": 2, "disagree": 1, "too_close_to_tell": 1}, "on_each_pair's_order": {"agree": 6, "disagree": 0}, "mean_difference": 0.28, "mean_absolute_difference_as_percent_of_the_mean_size": 172.3, "mean_absolute_difference_in_changes_between_members_as_percent_of_their_mean_size": 28.6}, "rev-vdW-DF2 against r²SCAN+rVV10": {"on_each_member's_sign": {"agree": 2, "disagree": 1, "too_close_to_tell": 1}, "on_each_pair's_order": {"agree": 5, "disagree": 0, "too_close_to_tell": 1}, "mean_difference": 0.055, "mean_absolute_difference_as_percent_of_the_mean_size": 40.0, "mean_absolute_difference_in_changes_between_members_as_percent_of_their_mean_size": 31.1}, "ωB97M-V against r²SCAN+rVV10": {"on_each_member's_sign": {"agree": 2, "disagree": 1, "too_close_to_tell": 1}, "on_each_pair's_order": {"agree": 6, "disagree": 0}, "mean_difference": 0.302, "mean_absolute_difference_as_percent_of_the_mean_size": 186.2, "mean_absolute_difference_in_changes_between_members_as_percent_of_their_mean_size": 32.9}, "CCSD(T) on a cluster against r²SCAN+rVV10": {"on_each_member's_sign": {"agree": 2, "disagree": 1, "too_close_to_tell": 1}, "on_each_pair's_order": {"agree": 6, "disagree": 0}, "mean_difference": 0.468, "mean_absolute_difference_as_percent_of_the_mean_size": 287.7, "mean_absolute_difference_in_changes_between_members_as_percent_of_their_mean_size": 31.7}, "RPBE against r²SCAN+rVV10": {"on_each_member's_sign": {"agree": 2, "disagree": 1, "too_close_to_tell": 1}, "on_each_pair's_order": {"agree": 6, "disagree": 0}, "mean_difference": 0.725, "mean_absolute_difference_as_percent_of_the_mean_size": 446.2, "mean_absolute_difference_in_changes_between_members_as_percent_of_their_mean_size": 44.7}}}, {"quantity": "the adsorption energy, in eV", "methods_and_checks": ["Plane-wave PAW DFT on slabs in the DFT code, with no zero-point terms. A learned potential proposed the structures, r²SCAN+rVV10 converged them, and any other method is a single point on those. Where 17 saddles from the same search were set against experiments, mostly for small molecules on silicon and metals, r²SCAN+rVV10's energy from the gas was off by 0.38 eV on average (70% of their mean size), and too low in 16. Against seven measured activation energies of eliminations from silanes, halodisilanes and germanes in the gas, r²SCAN+rVV10 with zero-point terms was off by 0.18 eV on average (8%), and missed our mark on the changes between like reactions (0.28 eV off, or about 100% of their mean size). On those molecules ωB97M-V (7%) and CCSD(T) (5%) met our marks. The highest step of one atom's removal didn't predict the measured activation energies of eight whole etches of Si and SiO₂, and missed our mark. Three of those, all by halogens or their atoms, had a stage for which no path to a stable product was found, and the other five were off by 0.8 eV on average (about 80%). RPBE has no dispersion term, so can put a state that dispersion binds, as it does a large adsorbed molecule, far too high. The methods' agreement is therefore also counted without it. A value “on a cluster” is a hybrid's on the slab, corrected to the named method on a cluster that is cut from it, and so isn't independent of that hybrid's."], "members": [{"member": "Si(100)-(2×1), with one OH and one H on each dimer, and every OH on the same side of the row; site 1; (*Si)₂(*SiH)Si(OH); bond to *Si (a back bond)", "r²SCAN+rVV10": -1.49, "CCSD(T) on a cluster": -1.27, "HSE06-D3(BJ)": -1.37, "rev-vdW-DF2": -1.41, "RPBE": -0.76, "ωB97M-V": -1.33}, {"member": "Si(100)-(2×1), with one OH and one H on each dimer, and every OH on the same side of the row; site 1; (*Si)₂(*SiH)Si(OH); bond to *SiH (a dimer bond)", "note": "Its own record lists a doubt.", "r²SCAN+rVV10": -1.49, "CCSD(T) on a cluster": -1.28, "HSE06-D3(BJ)": -1.37, "rev-vdW-DF2": -1.41, "RPBE": -0.76, "ωB97M-V": -1.33}, {"member": "amorphous SiO₂ with 4.1 OH per nm²; site 1; (*O)₃Si(OH); bond to *O (a back bond)", "note": "Its own record lists a doubt.", "r²SCAN+rVV10": -1.47, "CCSD(T) on a cluster": -1.24, "HSE06-D3(BJ)": -1.36, "rev-vdW-DF2": -1.37, "RPBE": -0.82, "ωB97M-V": -1.27}, {"member": "amorphous SiO₂ with 4.1 OH per nm²; site 3; (*O)₃Si(OH); bond to *O (a back bond)", "note": "Its own record lists a doubt.", "r²SCAN+rVV10": -1.47, "CCSD(T) on a cluster": -1.25, "HSE06-D3(BJ)": -1.36, "rev-vdW-DF2": -1.37, "RPBE": -0.82, "ωB97M-V": -1.27}, {"member": "α-cristobalite SiO₂(101) with 4.9 single silanols per nm²; site 1; (*O)₃Si(OH); bond to *O (a back bond)", "r²SCAN+rVV10": -1.37, "CCSD(T) on a cluster": -1.17, "HSE06-D3(BJ)": -1.28, "rev-vdW-DF2": -1.24, "RPBE": -0.78, "ωB97M-V": -1.2}], "agreement": {"margin": 0.03, "all methods but CCSD(T) on a cluster and RPBE": {"on_each_member's_sign": {"agree": 5, "disagree": 0}, "on_each_pair's_order": {"agree": 4, "disagree": 0, "too_close_to_tell": 6}}, "all methods": {"on_each_member's_sign": {"agree": 5, "disagree": 0}, "on_each_pair's_order": {"agree": 2, "disagree": 4, "too_close_to_tell": 4}}, "HSE06-D3(BJ) against r²SCAN+rVV10": {"on_each_member's_sign": {"agree": 5, "disagree": 0}, "on_each_pair's_order": {"agree": 4, "disagree": 0, "too_close_to_tell": 6}, "mean_difference": 0.11, "mean_absolute_difference_as_percent_of_the_mean_size": 7.5, "mean_absolute_difference_in_changes_between_members_as_percent_of_their_mean_size": 26.9}, "rev-vdW-DF2 against r²SCAN+rVV10": {"on_each_member's_sign": {"agree": 5, "disagree": 0}, "on_each_pair's_order": {"agree": 4, "disagree": 0, "too_close_to_tell": 6}, "mean_difference": 0.098, "mean_absolute_difference_as_percent_of_the_mean_size": 6.7, "mean_absolute_difference_in_changes_between_members_as_percent_of_their_mean_size": 46.2}, "ωB97M-V against r²SCAN+rVV10": {"on_each_member's_sign": {"agree": 5, "disagree": 0}, "on_each_pair's_order": {"agree": 4, "disagree": 0, "too_close_to_tell": 6}, "mean_difference": 0.178, "mean_absolute_difference_as_percent_of_the_mean_size": 12.2, "mean_absolute_difference_in_changes_between_members_as_percent_of_their_mean_size": 46.2}, "CCSD(T) on a cluster against r²SCAN+rVV10": {"on_each_member's_sign": {"agree": 5, "disagree": 0}, "on_each_pair's_order": {"agree": 4, "disagree": 0, "too_close_to_tell": 6}, "mean_difference": 0.216, "mean_absolute_difference_as_percent_of_the_mean_size": 14.8, "mean_absolute_difference_in_changes_between_members_as_percent_of_their_mean_size": 26.9}, "RPBE against r²SCAN+rVV10": {"on_each_member's_sign": {"agree": 5, "disagree": 0}, "on_each_pair's_order": {"agree": 2, "disagree": 0, "too_close_to_tell": 8}, "mean_difference": 0.67, "mean_absolute_difference_as_percent_of_the_mean_size": 46.0, "mean_absolute_difference_in_changes_between_members_as_percent_of_their_mean_size": 138.5}}}, {"quantity": "the reaction energy, in eV", "methods_and_checks": ["Plane-wave PAW DFT on slabs in the DFT code, with no zero-point terms. A learned potential proposed the structures, r²SCAN+rVV10 converged them, and any other method is a single point on those. Where 17 saddles from the same search were set against experiments, mostly for small molecules on silicon and metals, r²SCAN+rVV10's energy from the gas was off by 0.38 eV on average (70% of their mean size), and too low in 16. Against seven measured activation energies of eliminations from silanes, halodisilanes and germanes in the gas, r²SCAN+rVV10 with zero-point terms was off by 0.18 eV on average (8%), and missed our mark on the changes between like reactions (0.28 eV off, or about 100% of their mean size). On those molecules ωB97M-V (7%) and CCSD(T) (5%) met our marks. The highest step of one atom's removal didn't predict the measured activation energies of eight whole etches of Si and SiO₂, and missed our mark. Three of those, all by halogens or their atoms, had a stage for which no path to a stable product was found, and the other five were off by 0.8 eV on average (about 80%). RPBE has no dispersion term, so can put a state that dispersion binds, as it does a large adsorbed molecule, far too high. The methods' agreement is therefore also counted without it. A value “on a cluster” is a hybrid's on the slab, corrected to the named method on a cluster that is cut from it, and so isn't independent of that hybrid's."], "members": [{"member": "Si(100)-(2×1), with one OH and one H on each dimer, and every OH on the same side of the row; site 1; (*Si)₂(*SiH)Si(OH); bond to *Si (a back bond)", "r²SCAN+rVV10": -0.99, "CCSD(T) on a cluster": -0.9, "HSE06-D3(BJ)": -0.75, "rev-vdW-DF2": -0.86, "RPBE": -0.38, "ωB97M-V": -1.01}, {"member": "Si(100)-(2×1), with one OH and one H on each dimer, and every OH on the same side of the row; site 1; (*Si)₂(*SiH)Si(OH); bond to *SiH (a dimer bond)", "note": "Its own record lists a doubt. It's to the lowest product found. The path's own is -1.46 eV in r²SCAN+rVV10.", "r²SCAN+rVV10": -1.52, "CCSD(T) on a cluster": -1.5, "HSE06-D3(BJ)": -1.31, "rev-vdW-DF2": -1.35, "RPBE": -0.83, "ωB97M-V": -1.58}, {"member": "amorphous SiO₂ with 4.1 OH per nm²; site 1; (*O)₃Si(OH); bond to *O (a back bond)", "note": "Its own record lists a doubt. It's to the lowest product found, which is at another bond or site than the path. The path's own is -0.21 eV in r²SCAN+rVV10. ", "r²SCAN+rVV10": -1.66, "CCSD(T) on a cluster": -1.56, "HSE06-D3(BJ)": -1.61, "rev-vdW-DF2": -1.58, "RPBE": -1.48, "ωB97M-V": -1.59}, {"member": "amorphous SiO₂ with 4.1 OH per nm²; site 3; (*O)₃Si(OH); bond to *O (a back bond)", "note": "Its own record lists a doubt. It's to the lowest product found, which is at another bond or site than the path. The path's own is -1.09 eV in r²SCAN+rVV10.", "r²SCAN+rVV10": -1.68, "CCSD(T) on a cluster": -1.61, "HSE06-D3(BJ)": -1.56, "rev-vdW-DF2": -1.55, "RPBE": -1.27, "ωB97M-V": -1.64}, {"member": "α-cristobalite SiO₂(101) with 4.9 single silanols per nm²; site 1; (*O)₃Si(OH); bond to *O (a back bond)", "note": "It's to the lowest product found, which is at another bond or site than the path. The path's own is -0.05 eV in r²SCAN+rVV10. ", "r²SCAN+rVV10": -0.53, "CCSD(T) on a cluster": -0.42, "HSE06-D3(BJ)": -0.38, "rev-vdW-DF2": -0.42, "RPBE": -0.14, "ωB97M-V": -0.46}], "agreement": {"margin": 0.03, "all methods but CCSD(T) on a cluster and RPBE": {"on_each_member's_sign": {"agree": 5, "disagree": 0}, "on_each_pair's_order": {"agree": 8, "disagree": 1, "too_close_to_tell": 1}}, "all methods": {"on_each_member's_sign": {"agree": 5, "disagree": 0}, "on_each_pair's_order": {"agree": 8, "disagree": 1, "too_close_to_tell": 1}}, "HSE06-D3(BJ) against r²SCAN+rVV10": {"on_each_member's_sign": {"agree": 5, "disagree": 0}, "on_each_pair's_order": {"agree": 9, "disagree": 0, "too_close_to_tell": 1}, "mean_difference": 0.154, "mean_absolute_difference_as_percent_of_the_mean_size": 12.1, "mean_absolute_difference_in_changes_between_members_as_percent_of_their_mean_size": 15.8}, "rev-vdW-DF2 against r²SCAN+rVV10": {"on_each_member's_sign": {"agree": 5, "disagree": 0}, "on_each_pair's_order": {"agree": 9, "disagree": 0, "too_close_to_tell": 1}, "mean_difference": 0.124, "mean_absolute_difference_as_percent_of_the_mean_size": 9.7, "mean_absolute_difference_in_changes_between_members_as_percent_of_their_mean_size": 6.7}, "ωB97M-V against r²SCAN+rVV10": {"on_each_member's_sign": {"agree": 5, "disagree": 0}, "on_each_pair's_order": {"agree": 8, "disagree": 0, "too_close_to_tell": 2}, "mean_difference": 0.02, "mean_absolute_difference_as_percent_of_the_mean_size": 4.1, "mean_absolute_difference_in_changes_between_members_as_percent_of_their_mean_size": 11.8}, "CCSD(T) on a cluster against r²SCAN+rVV10": {"on_each_member's_sign": {"agree": 5, "disagree": 0}, "on_each_pair's_order": {"agree": 9, "disagree": 0, "too_close_to_tell": 1}, "mean_difference": 0.078, "mean_absolute_difference_as_percent_of_the_mean_size": 6.1, "mean_absolute_difference_in_changes_between_members_as_percent_of_their_mean_size": 7.1}, "RPBE against r²SCAN+rVV10": {"on_each_member's_sign": {"agree": 5, "disagree": 0}, "on_each_pair's_order": {"agree": 9, "disagree": 0, "too_close_to_tell": 1}, "mean_difference": 0.456, "mean_absolute_difference_as_percent_of_the_mean_size": 35.7, "mean_absolute_difference_in_changes_between_members_as_percent_of_their_mean_size": 41.8}}}]}